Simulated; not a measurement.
{"formula": "Cu2ZrTeSeS", "space_group": "C2/m", "property": "orbital make-up of the electronic states", "method": {"name": "r²SCAN, with Löwdin's projections of the states", "program": "our DFT code", "known_error": "In our tests on 61 crystals, our DFT code and VASP agreed within 0.05 eV on a centre and 1 point on a share nine times in ten, but another choice of orbitals often changes a share by 10 to 60% of itself, and typically moves a centre by 0.1 eV, or by 0.3 for an early metal's d and 0.7 for a metal's p."}, "notes": ["Our DFT code projects the states on free atoms' orbitals, made orthogonal by Löwdin's method, and our own script averages over energy, so counts and shares are approximate.", "A shell's centre is the mean energy of the middle 80% of its filled states, over all its element's atoms, and its marks are the means around their 10% and 90% points. Its count includes its share of the bonds, so a formally empty shell has one too.", "Energies are from the valence-band top, and states are counted down to −12 eV, or −17 for Zr 4d, Te 5s, Te 5p, Se 4p and S 3p. A shell may have gaps between its marks, so its centre is a mean and needn't be a level. Weight in a distant band can pull a mark far out, and the centre too.", "The shares of the highest filled and the lowest empty state are means over any states that are degenerate with them. Those within 0.3 eV can differ, since a flatter band nearby can outweigh that state.", "The rest of the states lies in shells that aren't named, such as most elements' outer s, or in no orbital, as between the atoms. Most metals' empty p shells aren't projected on, so their neighbours' counts and shares take in part of that weight.", "These states are calculated without spin–orbit coupling, which would split Se 4p and Te 5p.", "The remaining notes are on the crystal's structure and ground state.", "r²SCAN puts Cu's and Ag's filled d levels too high, so such a compound's gap is typically 0.6 to 1.1 eV too narrow, and can close."], "structure": {"cell": {"a": 19.97, "b": 3.934, "c": 7.288, "beta": 103.36}, "sites": [["Cu", "4i", 0.0506, 0, 0.155], ["Cu", "4i", 0.2888, 0, 0.5803], ["Zr", "4i", 0.3604, 0, 0.9678], ["Te", "4i", 0.252, 0, 0.2197], ["Se", "4i", 0.0719, 0, 0.8276], ["S", "4i", 0.4068, 0, 0.6901]], "relaxed_in": "r²SCAN", "starting_structure": "a calculated one from the Open Quantum Materials Database"}, "values": {"filled_shells": {"Cu 3d": {"electrons_per_atom": 9.7, "centre_eV": -2.95, "lower_mark_eV": -4.5, "upper_mark_eV": -1.7}, "Zr 4d": {"electrons_per_atom": 2.9, "centre_eV": null, "lower_mark_eV": null, "upper_mark_eV": -1.5}, "Te 5s": {"electrons_per_atom": 1.8, "centre_eV": -12.1, "lower_mark_eV": -12.6, "upper_mark_eV": -9.0}, "Te 5p": {"electrons_per_atom": 4.6, "centre_eV": -3.65, "lower_mark_eV": -5.9, "upper_mark_eV": -1.3}, "Se 4p": {"electrons_per_atom": 4.6, "centre_eV": -3.75, "lower_mark_eV": -5.4, "upper_mark_eV": -1.6}, "S 3p": {"electrons_per_atom": 4.7, "centre_eV": -4.09, "lower_mark_eV": -5.9, "upper_mark_eV": -1.5}}, "shares_within_0.3_eV_of_the_valence_band_top_percent": {"Te 5p": 53, "Cu 3d": 20, "Se 4p": 11, "Zr 4d": 11, "S 3p": 3, "the rest": 3}, "shares_within_0.3_eV_of_the_conduction_band_bottom_percent": {"Zr 4d": 69, "Se 4p": 11, "Cu 3d": 5, "Te 5p": 4, "S 3p": 1, "Te 5s": 1, "the rest": 8}, "shares_of_the_highest_filled_state_percent": {"Te 5p": 58, "Cu 3d": 19, "Se 4p": 11, "Zr 4d": 9, "S 3p": 1, "the rest": 2}, "shares_of_the_lowest_empty_state_percent": {"Zr 4d": 73, "Se 4p": 12, "Cu 3d": 4, "S 3p": 1, "Te 5s": 1, "Te 5p": 1, "the rest": 10}}, "ground_state": {"method": "r²SCAN", "program": "our DFT code", "energy_above_hull_meV_per_atom": 44, "magnetic_order": "none"}, "notes_on_the_results": {"notes": ["Part of Zr 4d lies far down, among the s bands, which pull its lower mark down to −9.2 eV, and can pull its centre too, which comes out at −3.70 eV, so neither is given as a value."]}, "run_times": {"this_property": ["Our DFT code, r²SCAN single point with density of states (12 atoms, 256 k-points, 1,800-point k-mesh for the density of states): 98 s on 16 vCPUs (AMD EPYC)."]}}